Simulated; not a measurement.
{"material": "amorphous Ge₃₇Te₅₆Se₇", "family": "selector and phase-change alloys", "design": {"base": "Te", "second": "Ge", "second_percent": 37, "third": "Se", "third_percent": 7, "fourth": null, "fourth_percent": 0}, "nominal_atomic_percent": {"Ge": 37.0, "Se": 7.0, "Te": 56.0}, "method": "One cell of this glass, which learned potentials quenched from the melt and DFT then relaxed. One cell's values scatter about the glass's. The melts were cooled under a load, which was chosen to bring six trial glasses near their measured densities. So fast a quench leaves more disorder than a real glass has, and the composition may really crystallise or unmix. VASP then calculated the cells in r²SCAN+rVV10 at one k-point, without spin. A cell counts as relaxed if no force is over 0.15 eV/Å. A learned potential proposes how the ions follow a strain or a field, and directions in which it slides are pinned. That can leave one cell's modulus a fifth too high. The moduli are Voigt's averages, an upper bound. Neighbours are counted within 0.4 Å of the sum of their covalent radii but not across four-membered rings, and their means are over the atoms. The mean bond length averages each kind of bond's median. The formation energy is from the elements' crystals and molecules, whose runs had their own cutoff and k-meshes, with no correction. The electrons' responses are plain r²SCAN's. The spectrum is of independent electrons on a finer mesh, with the empty bands raised by HSE06's shift. Tauc's line is fitted where α is 100,000 to 400,000 per cm. The index is at 1550 nm, from that spectrum alone. The index leaves out the defects' absorption, below the Tauc gap or under 0.25 eV in r²SCAN. A nearly gapless cell's index can be a fifth from the others'.", "check_against_measurements": {"summary": "Against measurements on chalcogenide films and glasses, this method's mean error, and its root-mean-square error in a change, were: density 3% low and 4% (32 cases, and 1 with no value); Young's modulus 14% low and 20% (32 cases); index 7% high and 11% (18 cases); dielectric constant κ 4% high and 24% (8 cases, and 2 with no value); Tauc gap 22% low and 29% (27 cases). Over amorphous materials of all sorts, they were 1% high and 2% for 50 bond lengths, and 1% high and 13% for 53 coordination numbers. Between like materials the Tauc gap did no better than predicting no change. There were too few cases to judge dielectric constant κ. No formation energy or thermal conductivity was compared.", "properties": {"density": {"bar": "met", "least_change_taken_as_resolved": "10%"}, "Young's modulus": {"bar": "missed, with an error in a change of 20%, against a bar of 13% and 44% for predicting no change", "least_change_taken_as_resolved": "22%"}, "refractive index": {"bar": "missed, with an error in a change of 11%, against a bar of 3.5% and 22% for predicting no change", "least_change_taken_as_resolved": "13%"}, "mean bond length": {"bar": "missed, with an error in a change of 2.7% among films, against a bar of 2% and 22% for predicting no change", "least_change_taken_as_resolved": "4%"}, "mean coordination number": {"bar": "missed, with an error in a change of 13% (15% among films), against a bar of 10% and 69% for predicting no change", "least_change_taken_as_resolved": "17%"}}, "failed": {"Tauc gap, between like materials": "an error in a change of 29%, against a bar of 9% and 24% for predicting no change"}}, "atoms_in_the_cell": {"Ge": 37, "Se": 7, "Te": 56}, "density_g_per_cm3": 5.453, "youngs_modulus_gpa": 28.556, "mean_coordination": 2.74, "mean_bond_length_angstrom": 2.656, "formation_energy_ev_per_atom": 0.02, "static_dielectric_constant": 29.358, "refractive_index": 4.52, "tauc_gap_ev": 0.535, "bulk_modulus_gpa": 20.018, "shear_modulus_gpa": 11.312, "electronic_dielectric_constant": 16.834, "hse06_gap_between_levels_at_gamma_ev": 0.657, "failures": [], "structure_from_the_learned_potential": {"cubic_cell_side_angstrom": 14.623, "positions_angstrom": {"Ge": [[11.688, 3.862, 11.327], [10.839, 10.918, 7.467], [7.155, 9.145, 3.132], [0.242, 8.821, 0.269], [7.788, 0.987, 4.753], [7.981, 5.269, 11.025], [3.169, 3.346, 2.546], [6.926, 13.582, 10.969], [7.404, 12.806, 2.059], [0.878, 4.698, 6.553], [13.294, 1.323, 0.739], [10.054, 14.211, 12.772], [13.493, 12.845, 4.496], [0.54, 10.495, 11.723], [6.415, 6.697, 14.075], [6.51, 5.184, 3.317], [3.401, 6.894, 1.696], [7.507, 11.745, 5.467], [1.192, 3.671, 10.621], [4.002, 14.235, 3.505], [5.718, 8.027, 7.08], [12.399, 11.261, 13.221], [14.524, 12.377, 8.08], [3.64, 1.641, 11.888], [13.148, 6.536, 4.459], [7.297, 10.293, 13.837], [2.895, 5.854, 5.41], [10.355, 6.052, 11.404], [3.296, 10.589, 9.222], [2.912, 1.939, 5.885], [3.499, 8.49, 12.723], [4.661, 4.034, 8.557], [8.834, 2.849, 7.745], [11.757, 6.178, 7.887], [6.493, 14.053, 13.429], [14.328, 12.625, 2.147], [8.717, 6.359, 0.177]], "Se": [[1.838, 5.39, 3.044], [1.91, 1.532, 3.762], [5.707, 12.107, 14.591], [5.495, 8.721, 0.254], [13.275, 9.132, 12.479], [8.322, 9.548, 5.368], [6.24, 6.812, 11.691]], "Te": [[6.094, 1.215, 2.791], [13.582, 3.997, 4.912], [8.951, 0.985, 10.734], [3.685, 4.242, 11.452], [12.388, 11.152, 1.223], [0.859, 14.572, 0.836], [13.997, 3.809, 0.601], [6.633, 0.835, 7.103], [9.253, 13.428, 4.38], [10.519, 7.796, 9.472], [12.696, 0.622, 5.156], [5.049, 7.384, 4.276], [3.969, 10.099, 6.792], [5.278, 10.79, 10.999], [13.106, 10.349, 8.742], [9.119, 3.214, 5.091], [5.495, 11.639, 3.828], [9.488, 3.89, 14.605], [1.451, 2.607, 8.081], [7.389, 5.067, 8.437], [1.764, 8.71, 10.232], [8.873, 10.516, 1.453], [5.264, 4.788, 0.788], [1.486, 8.887, 2.865], [11.455, 0.95, 2.49], [2.186, 10.667, 13.772], [13.931, 5.346, 11.423], [11.738, 10.981, 4.863], [1.064, 12.289, 5.762], [7.282, 9.847, 9.358], [2.023, 2.938, 0.131], [12.371, 0.762, 12.913], [1.048, 1.253, 11.646], [10.505, 13.53, 8.261], [1.771, 6.722, 14.0], [11.413, 3.654, 8.542], [0.364, 8.056, 5.626], [2.043, 12.874, 9.524], [9.999, 11.642, 12.247], [14.39, 6.567, 8.11], [11.435, 4.416, 2.097], [4.469, 0.895, 14.225], [2.085, 11.57, 2.622], [12.597, 7.077, 1.96], [10.313, 7.803, 13.388], [7.259, 12.4, 8.036], [7.421, 2.977, 12.247], [8.619, 0.206, 0.216], [13.091, 14.621, 8.184], [4.733, 3.778, 5.581], [8.701, 6.812, 2.724], [13.986, 12.852, 11.928], [10.872, 6.995, 5.637], [4.926, 0.4, 10.01], [3.664, 6.545, 8.291], [4.129, 14.238, 6.245]]}}, "structure_relaxed_by_dft": {"cubic_cell_side_angstrom": 14.679, "positions_angstrom": {"Ge": [[11.836, 3.971, 11.45], [10.869, 10.886, 7.467], [7.239, 9.095, 3.116], [0.245, 8.901, 0.777], [7.85, 0.895, 4.752], [8.021, 5.284, 10.968], [3.14, 3.199, 2.265], [6.854, 13.622, 11.059], [7.421, 12.738, 2.087], [0.923, 4.731, 6.45], [13.269, 1.461, 0.684], [10.024, 14.351, 12.888], [13.571, 12.998, 4.569], [0.593, 10.432, 12.053], [6.491, 6.663, 14.066], [6.587, 5.063, 3.302], [3.467, 6.85, 1.669], [7.636, 11.647, 5.498], [1.098, 4.019, 10.46], [4.029, 14.225, 3.474], [5.74, 7.973, 7.194], [12.466, 11.514, 13.332], [14.582, 12.337, 8.093], [3.53, 1.741, 11.854], [13.389, 6.728, 4.338], [7.275, 10.364, 13.854], [3.053, 5.671, 5.31], [10.383, 6.062, 11.37], [3.253, 10.558, 9.382], [2.87, 1.858, 5.804], [3.529, 8.398, 12.766], [4.686, 3.948, 8.595], [8.91, 2.761, 7.922], [11.915, 6.161, 7.841], [6.349, 14.111, 13.517], [14.293, 12.916, 2.141], [8.788, 6.262, 0.109]], "Se": [[1.979, 5.283, 2.983], [1.882, 1.397, 3.694], [5.687, 12.153, 0.095], [5.551, 8.708, 0.166], [13.315, 9.27, 12.921], [8.461, 9.451, 5.349], [6.317, 6.837, 11.679]], "Te": [[6.094, 1.281, 2.861], [13.694, 4.133, 4.792], [8.88, 1.014, 10.797], [3.695, 4.335, 11.385], [12.118, 11.804, 1.244], [0.825, 0.138, 0.747], [13.813, 3.997, 0.729], [6.666, 0.735, 7.071], [9.361, 13.395, 4.417], [10.619, 7.79, 9.419], [12.82, 0.633, 5.591], [5.122, 7.29, 4.372], [3.971, 10.077, 6.951], [5.245, 10.773, 11.151], [13.109, 10.345, 8.813], [9.145, 3.137, 5.245], [5.55, 11.578, 3.921], [9.329, 3.694, 14.663], [1.524, 2.672, 7.972], [7.443, 5.03, 8.405], [1.618, 8.716, 10.352], [8.914, 10.494, 1.435], [5.264, 4.782, 0.782], [1.918, 9.094, 3.085], [11.415, 1.212, 2.519], [2.661, 10.833, 13.567], [13.939, 5.613, 11.629], [11.862, 11.07, 4.916], [1.111, 12.36, 5.788], [7.267, 9.795, 9.444], [1.751, 3.077, 14.631], [12.388, 0.707, 12.93], [0.978, 1.48, 11.406], [10.362, 13.489, 8.342], [1.666, 6.874, 14.225], [11.543, 3.642, 8.614], [0.585, 8.188, 5.564], [2.022, 12.887, 9.577], [10.065, 11.807, 12.246], [14.569, 6.579, 8.051], [11.138, 4.018, 2.244], [4.285, 0.913, 14.217], [2.009, 11.834, 2.542], [12.845, 7.41, 1.905], [10.308, 7.789, 13.378], [7.342, 12.305, 8.081], [7.361, 3.02, 12.215], [8.512, 0.188, 0.26], [13.032, 14.573, 8.341], [4.774, 3.623, 5.516], [8.802, 6.722, 2.666], [14.238, 12.829, 11.915], [11.09, 7.077, 5.578], [4.863, 0.389, 10.078], [3.672, 6.451, 8.267], [4.164, 14.227, 6.243]]}}, "run_times": ["melt and quench on a learned NEP in LAMMPS, and an anneal on PET-MAD-S 1.6, 6 runs (100 atoms): 775 to 1,205 s each on 4 vCPUs (AMD EPYC).", "r²SCAN+rVV10 relaxation in VASP, 6 runs (100 atoms): 606 to 1,478 s each on 16 vCPUs (AMD EPYC, Intel Xeon).", "r²SCAN response to a field in VASP, 4 runs (100 atoms): 1,554 to 3,648 s each on 16 vCPUs (AMD EPYC).", "r²SCAN+rVV10 force constants in VASP, 4 runs (100 atoms): 397 to 776 s each on 16 vCPUs (AMD EPYC, Intel Xeon).", "r²SCAN+rVV10 elastic constants in VASP, 6 runs (100 atoms): 849 to 1,468 s each on 16 vCPUs (AMD EPYC, Intel Xeon).", "HSE06 levels in VASP, 4 runs (100 atoms): 154 to 304 s each on 16 vCPUs (AMD EPYC).", "r²SCAN optical spectrum in VASP, 4 runs (100 atoms): 448 to 822 s each on 16 vCPUs (AMD EPYC)."]}